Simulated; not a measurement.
{"formula": "Ba3(VO)2(PO4)4", "space_group": "P-1", "property": "point defect", "of": {"defect": "Ce on Ba's site", "site_is_one_of": [["Ba", "1a", 0, 0, 0], ["Ba", "2i", 0.421, 0.7863, 0.412]]}, "method": {"name": "r²SCAN supercell at one k-point, searched from several starting structures in PBEsol, corrected for its size, and set against HSE06's band edges", "program": "VASP 6.6.1, with our DFT code for the band edges and the permittivity, and pydefect 0.10.1 for the correction", "known_error": "Levels of a 4f shell weren't checked against measurement, but in r²SCAN Eu's lay 1.1 and 2.9 eV nearer the valence band, in two crystals, than an empirical model of spectra puts them; formation energies were 0.5 eV off for Schottky and Frenkel pairs, nearly all in halides, and a like calculation of neutral oxygen vacancies was 0.8 eV off."}, "notes": ["Charges from +2 to 0 were calculated, in a supercell of 81 atoms whose images lie 10.8 Å apart. There, at one mean-value k-point, away from Γ, VASP relaxed twelve defect structures with PBEsol, and then, with r²SCAN, the best at each charge that the defect held. A relaxation stops, often at its first step in the second functional, once it is predicted to gain under 4 meV more in the first or 8 meV in the second, and that gain is counted. One that runs out of steps may have up to 50 meV left. The size correction (after Kumagai and Oba) uses a static permittivity of 8.5 to 15.4 by axis.", "Only the nearest neighbours are listed, so longer bonds may be left out.", "The remaining notes are on the crystal's structure and ground state.", "The gap in r²SCAN is typically 20 to 30% too narrow, by our tests."], "caution": "Some of these results are doubtful; see the notes after them.", "values": {"stable_charges": null, "transition_levels": null, "formation_energy_with_fermi_level_at_valence_band_top_eV": null, "formation_energy_with_fermi_level_in_mid_gap_eV": null}, "structure": {"cell": {"a": 4.747, "b": 8.826, "c": 9.494, "alpha": 89.07, "beta": 77.82, "gamma": 79.05}, "sites": [["Ba", "1a", 0, 0, 0], ["Ba", "2i", 0.421, 0.7863, 0.412], ["V", "2i", 0.2522, 0.5998, 0.7682], ["P", "2i", 0.1906, 0.6288, 0.1348], ["P", "2i", 0.2879, 0.1492, 0.2873], ["O", "2i", -0.0031, 0.7548, 0.2378], ["O", "2i", 0.0055, 0.2041, 0.2263], ["O", "2i", 0.0543, 0.4826, 0.1317], ["O", "2i", 0.2042, 0.1006, 0.4431], ["O", "2i", 0.2399, 0.5433, 0.6098], ["O", "2i", 0.2689, 0.6865, 0.9831], ["O", "2i", 0.4417, 0.2886, 0.2932], ["O", "2i", 0.4748, 0.575, 0.1959], ["O", "2i", 0.4717, 0.0162, 0.1895]], "relaxed_in": "r²SCAN", "starting_structure": "a guess, made by putting other elements into another crystal's structure, and relaxing or resizing it with learned potentials"}, "ground_state": {"method": "r²SCAN", "program": "our DFT code", "energy_above_hull_meV_per_atom": 0, "magnetic_order": "none"}, "notes_on_the_results": {"notes": ["The band edges are HSE06's, by our DFT code, 3.2 eV apart. Aligned by the mean electrostatic potential, HSE06's valence-band top lies 0.78 eV below r²SCAN's, and its conduction-band bottom 0.48 eV above r²SCAN's, whose gap is 1.95 eV with the supercell's settings. Unless it is said below, a deep level stays put while those edges move, so its depth changes by that edge's shift.", "The defect's levels aren't settled, since at a charge of 0 a run didn't finish or didn't settle.", "The study goes on without counting those runs of the defect, so none of the numbers below is settled. That leaves no calculated state at a charge of 0, though one there may be stable. It may lie far lower, so any formation energy below may be far too high, and any charge beyond those that were calculated is a guess. As the Fermi level rises through the gap, the defect's charge goes from +2 to +1, then 0. (+2/+1) lies 1.43 eV above the valence-band top and 1.79 eV below the conduction-band bottom. (+1/0) isn't settled: at a charge of 0, a state that holds its electron may be missing. It isn't known whether the defect can turn negative.", "At a charge of +2, it has 9 O at 2.36 to 3.12 Å, where Ba had 10 O at 2.73 to 3.04 Å (of which 1 O is now 3.83 Å away), and lies 0.3 Å off the site, and 3 O atoms have moved 0.6 to 0.7 Å off their sites. At a charge of +1, with one unpaired electron and 86% of the atoms' spin on one Ce, it has 9 O at 2.47 to 3.02 Å, where Ba had 10 O at 2.73 to 3.04 Å (of which 1 O is now 3.74 Å away).", "Formation energy, not settled: 0.71 eV with the Fermi level in mid-gap (−2.33 eV at the valence-band top and 2.11 eV or less at the conduction-band bottom), with chemical potentials, counted from the elements at 0 K, of −9.99 eV for Ce and −7.28 eV for Ba, in equilibrium with solid Ba₂P₂O₇ from the Materials Project, solid BaVO₂(PO₄) from the Materials Project, solid BaCe(PO₄)₂ (structure by analogy) and solid BaV(PO₄)₂ from OQMD. By these energies the crystal can't form from O₂ at 1000 K and 1 bar (−1.10 eV for O), so the growth that needs the least of that gas is taken, whether or not it is the best. Where the energy is below zero, the defect would form until it had moved the Fermi level.", "At a charge of +2 the defect can capture an electron from the conduction-band bottom, which frees 1.79 eV. Its luminescence isn't settled, since its levels aren't, so these numbers are only for information. The atoms then move, by 2.6 amu^½ Å in mass-weighted distance, and give 0.65 eV to phonons, so the emission peaks at 1.14 eV. Of that relaxation, 0.28 eV is the correction for the cell's size, mostly for the ions' polarisation beyond it. The motion and its forces are only those within the cell. By the forces that set off that motion, the phonons' mean energy is 55 meV, and so the Huang–Rhys factor is 12. That makes the band 0.45 eV wide at half its height in the cold, and 0.50 eV at 300 K. The two states' parabolas cross 0.49 eV up, which is the classical barrier to capture without light. Any error in HSE06's gap passes into these energies.", "At a charge of 0 at least one starting structure didn't settle, or rearranged the whole cell, and is left out. It didn't settle on every site, so a lower one may have been missed. Where Ce has a partly filled d or f shell, its levels are less sure, since r²SCAN misplaces such a shell. Spin–orbit coupling is left out, though it is strong in the f shell of Ce."]}, "run_times": {"this_property": ["Our DFT code, r²SCAN single point (27 atoms, 36 k-points): 8 s on 16 vCPUs (Intel Xeon).", "Our DFT code, HSE06 single point with band energies (27 atoms, 36 k-points, bands at 3 k-points): 7.8 min on 32 vCPUs (Intel Xeon).", "Our DFT code, r²SCAN single point with band energies (27 atoms, 63 k-points, bands at 4 k-points): 11 s on 16 vCPUs (Intel Xeon).", "Our DFT code, r²SCAN DFPT Γ-point phonons, permittivity and Born charges with their ground state (27 atoms, 48 k-points, further k-points of its own for the field's response): 2.3 min on 16 vCPUs (Intel Xeon).", "pydefect, finite-size charge corrections, 10 runs: 2 to 3 s each on 4 vCPUs, summing to 22 s.", "Its runs, timed or not, include those on the perfect crystal, and any on an element, but not those behind its hull of competing phases."]}}